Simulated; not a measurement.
{"formula": "Sc2GeSe4", "space_group": "Fd-3m", "property": "point defect", "of": {"defect": "Zr on Sc's site"}, "method": {"name": "HSE06 supercell at one k-point, with the atoms held where r²SCAN+rVV10 left them after a search in PBEsol, and corrected for its size", "program": "VASP 6.6.1, with our DFT code for the band gap and the permittivities, and pydefect 0.10.1 for the correction"}, "notes": ["Charges from +1 to −1 were calculated, in a supercell of 56 atoms whose images lie 11.3 Å apart. There, at one mean-value k-point, away from Γ, VASP relaxed eleven defect structures with PBEsol, and then, with r²SCAN+rVV10, the best at each charge that the defect held. A relaxation stops, often at its first step in the second functional, once it is predicted to gain under 4 meV more in the first or 8 meV in the second, and that gain is counted. One that runs out of steps may have up to 50 meV left. The size correction (after Kumagai and Oba) uses a static permittivity of 21.", "Each charge's spin was chosen at a k-point that splits degenerate levels, and in PBEsol unless another came close there, so a higher one may be the true one. Only the nearest neighbours are listed, so longer bonds may be left out."], "caution": "Some of these results are doubtful; see the notes after them.", "values": {"host_band_gap_eV": 1.25}, "structure": {"origin_choice": 2, "cell": {"a": 11.253}, "sites": [["Sc", "16c", 0, 0, 0], ["Ge", "8b", 0.375, 0.375, 0.375], ["Se", "32e", 0.2402, 0.2402, 0.2402]], "relaxed_in": "r²SCAN+rVV10", "starting_structure": "a calculated one from the Open Quantum Materials Database"}, "ground_state": {"method": "r²SCAN+rVV10", "program": "our DFT code", "energy_above_hull_meV_per_atom": 88, "magnetic_order": "none"}, "notes_on_the_results": {"notes": ["VASP then ran HSE06 on three of the defect's structures and on the perfect cell, with the atoms held. Those are the states that were stable in r²SCAN or might become so, with any other spin that lay lowest in PBEsol but that neither of the two could hold, and the hybrid hasn't tested any other charge. The valence-band top is the perfect cell's highest level, moved by r²SCAN's step from its k-point to the true top, and the gap of 1.2 eV is HSE06's by our DFT code.", "A carrier is widely spread in the hybrid. In so small a cell its exchange with itself and the size correction then make its level too deep, so that isn't settled.", "As the Fermi level rises through the gap, the defect's charge seems to go from +1 to 0, then −1. (+1/0) isn't settled, and came out 0.88 eV above the valence-band top and 0.37 eV below the conduction-band bottom. (0/−1) isn't settled, and came out 1.21 eV above the valence-band top and 0.03 eV below the conduction-band bottom.", "Counting from the valence-band top, the study from r²SCAN+rVV10's energies, in the same gap, has (+1/−1) at 1.00 eV.", "At a charge of +1, it has 6 Se at 2.70 Å, where Sc had 6 Se at 2.71 Å. At a charge of 0, with one unpaired electron and 53% of the atoms' spin on one Zr, it has 6 Se at 2.71 Å, where Sc had 6 Se at 2.71 Å. At a charge of −1, with two unpaired electrons and 44% of the atoms' spin on one Zr, it has 6 Se at 2.72 Å, where Sc had 6 Se at 2.71 Å.", "At a charge of 0 and −1 a carrier has a wide orbital, which in so small a cell gains up to 0.09 eV too much by exchange with itself, so it may be bound that much less.", "Where Zr has a partly filled d or f shell, its levels are less sure, since its structures and spins come from semilocal functionals, and a hybrid too can misplace such a shell. At a charge of −1 the extra electrons spread widely from each of the search's usual starting structures that settled in PBEsol, whose conduction band lies too low. So four distorted starting structures were relaxed again at a k-point where that band lies 0.17 eV higher. None gave a settled structure with those electrons localised in the gap. A DX centre isn't ruled out.", "The remaining notes are on the crystal's structure and ground state.", "Another structure of this formula, one built by analogy in space group Pnma, lies 16 meV per atom below the crystal.", "At its size, the gap in r²SCAN+rVV10 is typically 20 to 40% too narrow, by our tests, and can be under half the real one."], "on_the_method": {"known_error": "Twenty donors' levels were 0.13 eV from measured ones on average, but the eight deeper than 0.1 eV were 0.3 off and the worst 1.2."}}, "run_times": {"this_property": ["Our DFT code, r²SCAN single point, 2 runs (14 atoms): 8 s (3×3×3 k-mesh) and 10 s (5×5×5 k-mesh) on 4 vCPUs (AMD EPYC).", "Our DFT code, r²SCAN single point with band energies, 3 runs (14 atoms, 4×4×4 k-mesh): from 12 s (bands at 15 k-points) to 16 s (bands at 33 k-points) on 4 vCPUs (AMD EPYC), summing to 42 s.", "Our DFT code, HSE06 single point with band energies (14 atoms, 4×4×4 k-mesh, bands at 2 k-points): 1.9 min on 16 vCPUs (AMD EPYC).", "Our DFT code, r²SCAN single point with band energies (14 atoms, 4×4×4 k-mesh, bands at 4 k-points): 9 s on 4 vCPUs (AMD EPYC).", "Our DFT code, r²SCAN DFPT Γ-point phonons, permittivity and Born charges with their ground state (14 atoms, 4×4×4 k-mesh, 6×6×6 k-mesh for the density and further k-points of its own for the field's response): 73 s on 16 vCPUs (AMD EPYC).", "pydefect, finite-size charge corrections, 14 runs: 2 to 4 s each on 4 vCPUs, summing to 36 s.", "Its runs, timed or not, include those on the perfect crystal, and the semilocal search for the defect's structures."]}}